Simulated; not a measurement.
{"formula": "Ag3PtCl6F2", "space_group": "C2/m", "property": "magnetic ground state among collinear orders", "method": {"name": "r²SCAN", "program": "dft", "known_error": "On oxides and halides that come out as metals without a U in our tests, it told rightly whether a magnet has a net moment or is an antiferromagnet in 25 of 44, and gave moments to 32 of 38 that have no magnetic order. Its competing phases and elements may have used any of our builds. Put on one zero, their energies agreed within 0.13 meV per atom in nine of ten, but about one magnetic run in fifty ended in another state."}, "notes": ["The moments are spins alone, and a site's is that within a sphere whose radius is about 0.4 of its atom's shortest bond.", "A label such as Ag1 counts that element's sites, in the structure's order.", "The values with spin–orbit coupling rest on a further run, with no atom moved and the spins started along c. All the others leave it out.", "Without a U, r²SCAN can turn an insulating oxide or halide with moments into a metal.", "r²SCAN can give a metal moments that are too large, or that the real one lacks, and can choose the wrong order."], "caution": "Some of these results are doubtful; see the notes after them.", "values": {"magnetic_order": "ferromagnetic", "kind_of_order_is_decided_in_this_method": false, "net_moment_μB_per_formula_unit": 0.96, "magnetisation_T": 0.043, "site_moments_μB": {"Ag1": 0.25, "Ag2": 0.13, "Cl1": 0.03, "F": 0.1}, "spin_polarisation_at_fermi_level_percent": -62, "with_spin_orbit": {"sizes_of_spin_moments_μB": {"Ag": {"from": 0.13, "to": 0.25}}, "net_spin_moment_μB_per_formula_unit": 0.94}, "without_it_on_the_same_k_points": {"sizes_of_spin_moments_μB": {"Ag": {"from": 0.13, "to": 0.25}}, "net_spin_moment_μB_per_formula_unit": 0.97}, "list_of_orders": [{"order": "parallel spins", "energy_meV_per_magnetic_atom": 0}, {"order": "spins opposed in all of the Ag1–Ag1 pairs at 5.88 Å, all at 6.86 Å and half at 7.58 Å", "energy_meV_per_magnetic_atom": 0.7}, {"order": "spins opposed in none of the Ag1–Ag1 pairs at 5.88 Å, all at 6.86 Å and half at 7.58 Å", "energy_meV_per_magnetic_atom": 2.0}, {"order": "spins opposed in half of the Ag1–Ag1 pairs at 5.88 Å, none at 6.86 Å and half at 7.58 Å", "energy_meV_per_magnetic_atom": 2.5}]}, "structure": {"cell": {"a": 13.515, "b": 6.861, "c": 5.877, "beta": 109.37}, "sites": [["Ag", "2a", 0, 0, 0], ["Ag", "4f", 0.25, 0.25, 0.5], ["Pt", "2d", 0, 0.5, 0.5], ["Cl", "4i", 0.3939, 0, 0.7399], ["Cl", "8j", 0.1036, 0.2575, 0.746], ["F", "4i", 0.1485, 0, 0.2677]], "relaxed_in": "r²SCAN", "starting_structure": "a calculated one from the Alexandria database"}, "ground_state": {"method": "r²SCAN", "program": "dft", "energy_above_hull_meV_per_atom": 43}, "notes_on_the_results": {"notes": ["By their coarse meshes of k-points, the list's energies can be several meV off.", "The polarisation is averaged over about 0.1 eV, and is negative since it favours the minority spin.", "The magnetic order is undecided, since the lowest states are too close to rank with confidence. One of them has opposed spins and no net moment, and the values are for another. The pairs that Cl bridges at over 140° are Ag–Cl–Ag at 5.44 Å (141°).", "This is the lowest state found from 11 collinear starts. The list's distances and energies, per Ag, are from rougher runs with fewer k-points, on the structure relaxed from parallel spins. With the full k-points, and relaxed only where that promised a gain, the best other state lies 1.5 meV per Ag higher. The list leaves out further states, from +3.4 up.", "It isn't a half-metal: the majority spin has a gap of 1.01 eV, but the Fermi level lies 0.06 eV below it."]}}